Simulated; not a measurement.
{"pair": "Co–Te", "atomic_numbers": [27, 52], "series": ["Short-range repulsion between Co and another atom", "Short-range repulsion between Te and another atom"], "about": "The energy of two neutral atoms as they're pushed together, over that of the separate atoms in the same method. It sets how an ion scatters and slows in plasma etching, sputtering and implantation. Each value is that of the lowest electronic state found with the nuclei at rest. A real collision can be too fast to stay in that state, and can eject electrons, and in a solid the neighbours change the last few eV.", "method": "All-electron calculations in PySCF, spin-unrestricted, with scalar relativity (spin-free X2C), Gaussian nuclei, density fitting and no spin–orbit coupling. The basis is Dyall's uncontracted all-electron triple-zeta one, to which we added even-tempered diffuse functions, and d and f functions in its gaps. It has no counterpoise correction. Of the functionals, r²SCAN is the main one, and only ωB97M-V has a term for dispersion.", "search": "At each distance r²SCAN searched the spins and the numbers of filled σ, π, δ and φ orbitals, in the like double-zeta basis, with real orbitals and the symmetry C2v. It moved one electron at a time, tried the neighbouring distances' configurations and orbitals, and tried opposite spins on the two atoms. The other methods ranked up to twelve of its configurations within 2 eV of its lowest, in that basis. Its own lowest few and each of theirs were then run in the triple-zeta basis, where each method gives its lowest. They all start from r²SCAN's orbitals, so they can miss a state that it puts higher or lacks, as where Hartree–Fock would part the two spins further, or slide into another of the same symmetry. No solution's stability was tested, so one may be a saddle point, and too high. For each free atom, up to eight within 2 eV were run in every method. A d-block atom was also run from every high-spin filling of its s and d orbitals, and of their hybrids. Under about 100 eV, Hartree–Fock then made a like search of its own for the pair, and gives the lower of its two results. MP2 and CCSD(T) weren't run on that search's states.", "correlated_methods": "CCSD(T) is unrestricted MP2 in the triple-zeta basis, plus the difference between CCSD(T) and MP2 in the double-zeta one, without its highest empty orbitals. For the pair it's the lowest over the configurations that are lowest in r²SCAN, ωB97M-V or MP2. A run with an amplitude over 0.6 has broken down, and isn't counted, for the pair or for an atom. CCSD(T) also needs the same Hartree–Fock determinant in both bases. So under 100 eV it isn't given where a jump in the difference between their MP2 correlation energies suggests otherwise, as at about 0.2% of points. MP2 and CCSD(T) correlate the outer 31 of the 79 electrons, and are given only at distances where a gap still lies between those and the rest. In MP2 tests of four heavy pairs that freeze shallow shells, that raised the repulsion by up to 4% at 20 to 110 eV, and by up to 16% at a few eV.", "formulas": "ZBL, Kr–C and Molière aren't calculations of this pair. They're the general screened Coulomb formulas that simulators of sputtering and implantation use, with the last two on Firsov's screening length, as in SDTrimSP's manual (Mutzke et al., report IPP 2019-02).", "numerical_checks": "A sample of 89 pairs was searched again, about twice as widely. Atoms with open d shells are the hardest to search, and there is one such atom in 39 of those pairs, and two in 14. Of the sample's 1845 distances, the second search was over 0.05 eV lower at 5 (at worst by 0.08 eV, for Mg–La at 2.2 Å, or 4% of its energy of 2.11 eV), and the first at 4 (at worst by 0.12 eV, for Br–Zr at 2 Å, or 7.1% of its energy of -1.67 eV). At 24 test geometries of 12 pairs, a much finer grid, exact integrals on the same density, and dropping fewer nearly dependent functions each moved r²SCAN's repulsion by at most 0.004 eV, and at most 0.7%.", "lab_check": "This sort of pair hasn't been checked against measurements, which we have only for pairs of noble gases. Pairs of noble gases missed our check against 26 curves of 14 pairs, which were fitted to the scattering of fast beams between 1954 and 1974, and mostly come from one review (Leonas, Sov. Phys. Usp. 15, 266 (1973)). At the middles of those curves, from 0.4 to 78 eV, r²SCAN's closest approach is off by a mean 5.4% (the mark was 5%, the signed mean is +3.7% and the worst 13%), CCSD(T)'s by 5.4% and the ZBL formula's by 9.7%. In its changes between pairs, of a mean 0.61 Å, r²SCAN is off by 21% (the mark was a third), with the right sign in 219 of the 222 over 0.1 Å.", "doubts": ["CCSD(T) puts the free Co atom's configuration that is lowest in r²SCAN 0.7 eV over another. So the two methods' curves end in unlike atoms, and r²SCAN's last few eV are less sure, as are the formulas' errors against them.", "Some of these results are doubtful; see the notes after them."], "free_atoms_in_r²SCAN": {"Co": {"spin": 3, "highest_filled_level_eV": -4.22}, "Te": {"spin": 2, "highest_filled_level_eV": -5.5}}, "energies_eV": [{"distance_Å": 0.3, "r²SCAN": 8720.0, "LDA": 8696.9, "PBE0": 8714.8, "ωB97M-V": 8720.0, "Hartree–Fock": 8731.6, "MP2": 8729.8, "CCSD(T)": 8729.5, "ZBL": 8909.1, "Kr–C": 8578.0, "Molière": 9027.6}, {"distance_Å": 0.35, "r²SCAN": 5881.3, "LDA": 5861.6, "PBE0": 5877.8, "ωB97M-V": 5882.7, "Hartree–Fock": 5894.5, "ZBL": 5990.1, "Kr–C": 5770.7, "Molière": 6342.6}, {"distance_Å": 0.4, "r²SCAN": 4113.0, "LDA": 4095.5, "PBE0": 4109.6, "ωB97M-V": 4113.9, "Hartree–Fock": 4124.3, "ZBL": 4167.1, "Kr–C": 4006.9, "Molière": 4597.5}, {"distance_Å": 0.45, "r²SCAN": 2957.7, "LDA": 2943.1, "PBE0": 2955.4, "ωB97M-V": 2958.9, "Hartree–Fock": 2969.6, "ZBL": 2979.3, "Kr–C": 2854.1, "Molière": 3407.8}, {"distance_Å": 0.5, "r²SCAN": 2117.2, "LDA": 2105.4, "PBE0": 2115.2, "ωB97M-V": 2118.5, "Hartree–Fock": 2126.5, "ZBL": 2178.0, "Kr–C": 2076.4, "Molière": 2567.7}, {"distance_Å": 0.6, "r²SCAN": 1130.4, "LDA": 1122.1, "PBE0": 1129.6, "ωB97M-V": 1132.0, "Hartree–Fock": 1138.8, "ZBL": 1226.3, "Kr–C": 1156.5, "Molière": 1509.4}, {"distance_Å": 0.7, "r²SCAN": 655.2, "LDA": 648.9, "PBE0": 655.1, "ωB97M-V": 657.2, "Hartree–Fock": 663.8, "ZBL": 727.7, "Kr–C": 678.9, "Molière": 916.0}, {"distance_Å": 0.8, "r²SCAN": 401.7, "LDA": 396.5, "PBE0": 402.0, "ωB97M-V": 403.7, "Hartree–Fock": 410.5, "ZBL": 448.9, "Kr–C": 414.3, "Molière": 568.2}, {"distance_Å": 0.9, "r²SCAN": 253.0, "LDA": 248.3, "PBE0": 253.4, "ωB97M-V": 254.7, "Hartree–Fock": 261.8, "MP2": 253.9, "CCSD(T)": 255.8, "ZBL": 285.4, "Kr–C": 260.3, "Molière": 358.3}, {"distance_Å": 1.0, "r²SCAN": 158.6, "LDA": 154.3, "PBE0": 159.2, "ωB97M-V": 160.1, "Hartree–Fock": 167.1, "MP2": 158.3, "CCSD(T)": 160.7, "ZBL": 186.1, "Kr–C": 167.1, "Molière": 228.8}, {"distance_Å": 1.1, "r²SCAN": 98.45, "LDA": 94.67, "PBE0": 99.1, "ωB97M-V": 99.84, "Hartree–Fock": 106.9, "MP2": 97.08, "CCSD(T)": 99.93, "ZBL": 124.0, "Kr–C": 109.1, "Molière": 147.5}, {"distance_Å": 1.2, "r²SCAN": 62.1, "LDA": 58.77, "PBE0": 62.93, "ωB97M-V": 63.47, "Hartree–Fock": 70.08, "MP2": 59.57, "CCSD(T)": 63.11, "ZBL": 84.22, "Kr–C": 72.1, "Molière": 95.96}, {"distance_Å": 1.3, "r²SCAN": 39.23, "LDA": 36.19, "PBE0": 40.01, "ωB97M-V": 40.67, "Hartree–Fock": 46.47, "MP2": 38.51, "CCSD(T)": 40.47, "ZBL": 58.2, "Kr–C": 48.14, "Molière": 62.85}, {"distance_Å": 1.4, "r²SCAN": 24.61, "LDA": 21.7, "PBE0": 25.22, "ωB97M-V": 25.79, "Hartree–Fock": 30.95, "MP2": 23.42, "CCSD(T)": 25.52, "ZBL": 40.86, "Kr–C": 32.39, "Molière": 41.41}, {"distance_Å": 1.5, "r²SCAN": 14.4, "LDA": 12.07, "PBE0": 15.02, "ωB97M-V": 15.52, "Hartree–Fock": 20.36, "MP2": 13.94, "CCSD(T)": 15.36, "ZBL": 29.11, "Kr–C": 21.94, "Molière": 27.42}, {"distance_Å": 1.6, "r²SCAN": 7.75, "LDA": 5.805, "PBE0": 8.377, "ωB97M-V": 8.825, "Hartree–Fock": 13.32, "MP2": 8.04, "CCSD(T)": 8.692, "ZBL": 21.02, "Kr–C": 14.94, "Molière": 18.24}, {"distance_Å": 1.8, "r²SCAN": 0.628, "LDA": -1.029, "PBE0": 1.251, "ωB97M-V": 1.644, "Hartree–Fock": 5.384, "MP2": 1.991, "CCSD(T)": 1.525, "ZBL": 11.35, "Kr–C": 7.016, "Molière": 8.161}, {"distance_Å": 2.0, "r²SCAN": -2.175, "LDA": -3.617, "PBE0": -1.577, "ωB97M-V": -1.186, "Hartree–Fock": 1.797, "MP2": -1.073, "CCSD(T)": -1.31, "ZBL": 6.372, "Kr–C": 3.34, "Molière": 3.697}, {"distance_Å": 2.2, "r²SCAN": -3.003, "LDA": -4.293, "PBE0": -2.435, "ωB97M-V": -2.011, "Hartree–Fock": 0.316, "MP2": -2.284, "CCSD(T)": -2.111, "ZBL": 3.691, "Kr–C": 1.607, "Molière": 1.692}], "closest_approach": {"about": "The turning point of a head-on collision with that energy in the centre-of-mass frame, by interpolating each method's energies.", "values": [{"energy_eV": 1, "distance_Å": {"r²SCAN": 1.783, "LDA": 1.718, "PBE0": 1.812, "ωB97M-V": 1.832, "Hartree–Fock": 2.078, "MP2": 1.85, "CCSD(T)": 1.825, "ZBL": 2.714, "Kr–C": 2.331, "Molière": 2.336}, "formulas'_errors_in_%_of_r²SCAN's_distance": {"ZBL": 52.2, "Kr–C": 30.7, "Molière": 31.0}, "of_the_methods_but_Hartree–Fock": {"spread_in_%_of_r²SCAN's_distance": 7.4, "against_ZBL": "all stop the atoms closer together"}}, {"energy_eV": 3, "distance_Å": {"r²SCAN": 1.711, "LDA": 1.662, "PBE0": 1.731, "ωB97M-V": 1.745, "Hartree–Fock": 1.914, "MP2": 1.755, "CCSD(T)": 1.741, "ZBL": 2.279, "Kr–C": 2.029, "Molière": 2.053}, "formulas'_errors_in_%_of_r²SCAN's_distance": {"ZBL": 33.2, "Kr–C": 18.6, "Molière": 20.0}, "of_the_methods_but_Hartree–Fock": {"spread_in_%_of_r²SCAN's_distance": 5.4, "against_ZBL": "all stop the atoms closer together"}}, {"energy_eV": 10, "distance_Å": {"r²SCAN": 1.561, "LDA": 1.529, "PBE0": 1.571, "ωB97M-V": 1.579, "Hartree–Fock": 1.666, "MP2": 1.561, "CCSD(T)": 1.577, "ZBL": 1.843, "Kr–C": 1.706, "Molière": 1.749}, "formulas'_errors_in_%_of_r²SCAN's_distance": {"ZBL": 18.0, "Kr–C": 9.3, "Molière": 12.0}, "of_the_methods_but_Hartree–Fock": {"spread_in_%_of_r²SCAN's_distance": 3.2, "against_ZBL": "all stop the atoms closer together"}}, {"energy_eV": 30, "distance_Å": {"r²SCAN": 1.359, "LDA": 1.338, "PBE0": 1.363, "ωB97M-V": 1.368, "Hartree–Fock": 1.408, "MP2": 1.351, "CCSD(T)": 1.366, "ZBL": 1.491, "Kr–C": 1.42, "Molière": 1.478}, "formulas'_errors_in_%_of_r²SCAN's_distance": {"ZBL": 9.7, "Kr–C": 4.5, "Molière": 8.8}, "of_the_methods_but_Hartree–Fock": {"spread_in_%_of_r²SCAN's_distance": 2.2, "against_ZBL": "all stop the atoms closer together"}}, {"energy_eV": 100, "distance_Å": {"r²SCAN": 1.097, "LDA": 1.089, "PBE0": 1.098, "ωB97M-V": 1.1, "Hartree–Fock": 1.116, "MP2": 1.094, "CCSD(T)": 1.1, "ZBL": 1.155, "Kr–C": 1.121, "Molière": 1.19}, "formulas'_errors_in_%_of_r²SCAN's_distance": {"ZBL": 5.3, "Kr–C": 2.2, "Molière": 8.5}, "of_the_methods_but_Hartree–Fock": {"spread_in_%_of_r²SCAN's_distance": 1.0, "against_ZBL": "all stop the atoms closer together"}}, {"energy_eV": 300, "distance_Å": {"r²SCAN": 0.863, "LDA": 0.859, "PBE0": 0.863, "ωB97M-V": 0.864, "Hartree–Fock": 0.869, "ZBL": 0.889, "Kr–C": 0.869, "Molière": 0.939}, "formulas'_errors_in_%_of_r²SCAN's_distance": {"ZBL": 3.0, "Kr–C": 0.7, "Molière": 8.8}, "of_the_methods_but_Hartree–Fock": {"spread_in_%_of_r²SCAN's_distance": 0.6, "against_ZBL": "all stop the atoms closer together"}}, {"energy_eV": 1000, "distance_Å": {"r²SCAN": 0.621, "LDA": 0.62, "PBE0": 0.621, "ωB97M-V": 0.622, "Hartree–Fock": 0.623, "ZBL": 0.638, "Kr–C": 0.626, "Molière": 0.682}, "formulas'_errors_in_%_of_r²SCAN's_distance": {"ZBL": 2.7, "Kr–C": 0.8, "Molière": 9.8}, "of_the_methods_but_Hartree–Fock": {"spread_in_%_of_r²SCAN's_distance": 0.3, "against_ZBL": "all stop the atoms closer together"}}, {"energy_eV": 3000, "distance_Å": {"r²SCAN": 0.4478, "LDA": 0.4471, "PBE0": 0.4477, "ωB97M-V": 0.4479, "Hartree–Fock": 0.4485, "ZBL": 0.4489, "Kr–C": 0.4424, "Molière": 0.4722}, "formulas'_errors_in_%_of_r²SCAN's_distance": {"ZBL": 0.2, "Kr–C": -1.2, "Molière": 5.4}, "of_the_methods_but_Hartree–Fock": {"spread_in_%_of_r²SCAN's_distance": 0.2, "against_ZBL": "all stop the atoms closer together"}}]}, "momentum_transfer_cross_section": {"about": "The classical scattering integral of 1 − cos θ over the impact area, at that energy in the centre-of-mass frame, by our own quadrature. A calculated curve counts only where it's positive, so the pair's attraction is left out. The nuclear stopping is the energy that the moving atom loses to one at rest, integrated over the impact area, and so is that area times half its loss in a head-on collision. It's for the elements' mean masses, and leaves out electronic stopping.", "values": [{"energy_eV": 100, "area_Å²": {"r²SCAN": 4.36, "LDA": 4.29, "PBE0": 4.38, "ωB97M-V": 4.39, "Hartree–Fock": 4.54, "MP2": 4.3, "CCSD(T)": 4.39, "ZBL": 4.89, "Kr–C": 4.57, "Molière": 5.08}, "formulas'_errors_in_%_of_r²SCAN's_area": {"ZBL": 12.0, "Kr–C": 4.6, "Molière": 16.3}, "nuclear_stopping": {"Co on Te": {"energy_in_the_laboratory_eV": 146, "eV_Å²": {"r²SCAN": 276.0, "ZBL": 309.0}}, "Te on Co": {"energy_in_the_laboratory_eV": 317, "eV_Å²": {"r²SCAN": 597.0, "ZBL": 669.0}}}}, {"energy_eV": 300, "area_Å²": {"r²SCAN": 2.79, "LDA": 2.76, "PBE0": 2.79, "ωB97M-V": 2.8, "Hartree–Fock": 2.84, "ZBL": 2.96, "Kr–C": 2.83, "Molière": 3.26}, "formulas'_errors_in_%_of_r²SCAN's_area": {"ZBL": 6.3, "Kr–C": 1.4, "Molière": 17.0}, "nuclear_stopping": {"Co on Te": {"energy_in_the_laboratory_eV": 439, "eV_Å²": {"r²SCAN": 529.0, "ZBL": 562.0}}, "Te on Co": {"energy_in_the_laboratory_eV": 950, "eV_Å²": {"r²SCAN": 1140.0, "ZBL": 1220.0}}}}, {"energy_eV": 1000, "area_Å²": {"r²SCAN": 1.51, "LDA": 1.5, "PBE0": 1.51, "ωB97M-V": 1.51, "Hartree–Fock": 1.52, "ZBL": 1.59, "Kr–C": 1.53, "Molière": 1.81}, "formulas'_errors_in_%_of_r²SCAN's_area": {"ZBL": 5.3, "Kr–C": 1.4, "Molière": 20.2}, "nuclear_stopping": {"Co on Te": {"energy_in_the_laboratory_eV": 1462, "eV_Å²": {"r²SCAN": 953.0, "ZBL": 1000.0}}, "Te on Co": {"energy_in_the_laboratory_eV": 3165, "eV_Å²": {"r²SCAN": 2060.0, "ZBL": 2170.0}}}}, {"energy_eV": 3000, "area_Å²": {"r²SCAN": 0.8, "LDA": 0.798, "PBE0": 0.8, "ωB97M-V": 0.801, "Hartree–Fock": 0.802, "ZBL": 0.821, "Kr–C": 0.795, "Molière": 0.93}, "formulas'_errors_in_%_of_r²SCAN's_area": {"ZBL": 2.5, "Kr–C": -0.7, "Molière": 16.1}, "nuclear_stopping": {"Co on Te": {"energy_in_the_laboratory_eV": 4386, "eV_Å²": {"r²SCAN": 1520.0, "ZBL": 1560.0}}, "Te on Co": {"energy_in_the_laboratory_eV": 9495, "eV_Å²": {"r²SCAN": 3290.0, "ZBL": 3370.0}}}}]}, "electronic_states": {"about": "In r²SCAN. The screening is the energy as a share of the bare nuclei's repulsion. The spin is the excess of electrons with one spin over those with the other, or 2S. Where S² is well over S(S + 1), the determinant mixes several spin states, and its spin needn't be the true ground state's. Other methods' spins are given where their lowest configuration's differs. A dipole is positive if the second atom's end is. The next configuration's energy is over the lowest's, and is given only where one that was run lies within 1 eV. It has to differ in its numbers of σ, π, δ or φ electrons, or of doubly filled orbitals.", "values": [{"distance_Å": 0.3, "screening": 0.129, "electrons": "31 σ, 32 π, 12 δ, 4 φ", "S²": 0.76, "highest_filled_level_eV": -2.76, "dipole_D": -0.06, "starts_tried": 9}, {"distance_Å": 0.35, "screening": 0.102, "electrons": "30 σ, 35 π, 12 δ, 2 φ", "S²": 1.76, "highest_filled_level_eV": -3.15, "dipole_D": 1.28, "spin_in_other_methods": {"Hartree–Fock": 3}, "starts_tried": 18}, {"distance_Å": 0.4, "screening": 0.0814, "electrons": "31 σ, 36 π, 12 δ", "S²": 0.75, "highest_filled_level_eV": -5.26, "dipole_D": 0.7, "starts_tried": 8}, {"distance_Å": 0.45, "screening": 0.0658, "electrons": "31 σ, 36 π, 12 δ", "S²": 0.76, "highest_filled_level_eV": -7.16, "dipole_D": -0.96, "starts_tried": 7}, {"distance_Å": 0.5, "screening": 0.0524, "electrons": "32 σ, 35 π, 12 δ", "S²": 0.76, "highest_filled_level_eV": -6.01, "dipole_D": -0.65, "next_configuration_eV": 0.7, "starts_tried": 6}, {"distance_Å": 0.6, "screening": 0.0335, "electrons": "32 σ, 35 π, 12 δ", "S²": 0.76, "highest_filled_level_eV": -5.58, "dipole_D": -1.07, "starts_tried": 6}, {"distance_Å": 0.7, "screening": 0.0227, "electrons": "31 σ, 36 π, 12 δ", "S²": 0.76, "highest_filled_level_eV": -5.82, "dipole_D": -2.53, "next_configuration_eV": 0.53, "starts_tried": 6}, {"distance_Å": 0.8, "screening": 0.0159, "electrons": "31 σ, 36 π, 12 δ", "S²": 0.76, "highest_filled_level_eV": -6.07, "dipole_D": -1.03, "starts_tried": 6}, {"distance_Å": 0.9, "screening": 0.0113, "electrons": "31 σ, 36 π, 12 δ", "S²": 0.76, "highest_filled_level_eV": -6.13, "dipole_D": -0.85, "starts_tried": 7}, {"screening": 0.00785, "electrons": "32 σ, 35 π, 12 δ", "S²": 0.76, "highest_filled_level_eV": -5.59, "dipole_D": -0.51, "next_configuration_eV": 0.23, "starts_tried": 11}, {"distance_Å": 1.1, "screening": 0.00536, "electrons": "32 σ, 35 π, 12 δ", "S²": 0.76, "highest_filled_level_eV": -4.89, "dipole_D": -0.6, "starts_tried": 15}, {"distance_Å": 1.2, "screening": 0.00369, "electrons": "33 σ, 34 π, 12 δ", "spin": 3, "S²": 3.75, "highest_filled_level_eV": -4.82, "dipole_D": 0.78, "next_configuration_eV": 0.13, "starts_tried": 46}, {"distance_Å": 1.3, "screening": 0.00252, "electrons": "33 σ, 34 π, 12 δ", "spin": 3, "S²": 3.75, "highest_filled_level_eV": -5.26, "dipole_D": 0.03, "next_configuration_eV": 0.8, "starts_tried": 38}, {"distance_Å": 1.4, "screening": 0.0017, "electrons": "34 σ, 34 π, 11 δ", "spin": 3, "S²": 3.76, "highest_filled_level_eV": -5.46, "dipole_D": -0.97, "next_configuration_eV": 0.11, "starts_tried": 42}, {"distance_Å": 1.5, "screening": 0.00107, "electrons": "34 σ, 34 π, 11 δ", "spin": 3, "S²": 3.77, "highest_filled_level_eV": -5.63, "dipole_D": -1.45, "next_configuration_eV": 0.48, "starts_tried": 38}, {"distance_Å": 1.6, "screening": 0.000613, "electrons": "34 σ, 34 π, 11 δ", "spin": 3, "S²": 3.77, "highest_filled_level_eV": -5.57, "dipole_D": -1.8, "next_configuration_eV": 0.76, "starts_tried": 37}, {"distance_Å": 1.8, "screening": 5.59e-05, "electrons": "34 σ, 34 π, 11 δ", "spin": 3, "S²": 3.77, "highest_filled_level_eV": -5.56, "dipole_D": -2.38, "starts_tried": 37}, {"distance_Å": 2.0, "screening": -0.000215, "electrons": "34 σ, 34 π, 11 δ", "spin": 3, "S²": 3.77, "highest_filled_level_eV": -5.51, "dipole_D": -2.97, "next_configuration_eV": 0.74, "starts_tried": 38}, {"distance_Å": 2.2, "screening": -0.000327, "electrons": "34 σ, 34 π, 11 δ", "spin": 3, "S²": 3.78, "highest_filled_level_eV": -5.53, "dipole_D": -3.55, "next_configuration_eV": 0.46, "starts_tried": 36}]}, "convergence_with_the_basis": [{"distance_Å": 0.45, "r²SCAN_eV": {"double_zeta": 3004.8, "triple_zeta": 2957.7, "quadruple_zeta": 2947.7}, "triple_over_quadruple_in_%": 0.3}, {"distance_Å": 0.9, "r²SCAN_eV": {"double_zeta": 257.2, "triple_zeta": 253.0, "quadruple_zeta": 252.4}, "triple_over_quadruple_in_%": 0.2}, {"distance_Å": 1.4, "r²SCAN_eV": {"double_zeta": 24.95, "triple_zeta": 24.61, "quadruple_zeta": 24.54}, "triple_over_quadruple_in_%": 0.3}, {"distance_Å": 1.6, "r²SCAN_eV": {"double_zeta": 7.937, "triple_zeta": 7.75, "quadruple_zeta": 7.725}, "triple_over_quadruple_in_%": 0.3}], "against_VASP": {"about": "How close VASP's PAW files can come. These are other runs than those above: r²SCAN without spin and with Fermi smearing of 0.3 eV, for the pair and its atoms, so that both codes treat spin and occupations alike. The values are free energies. VASP had its PBE-made files, a cubic box of 11 Å and the stated cutoff. Its error is against PySCF with all electrons, and includes those of its frozen cores, its overlapping spheres, its cutoff and its box, and that of PySCF's basis. The box's reached 3.5% in tests with Cs, at 3 eV. VASP's error is given as a percentage only where the all-electron repulsion is over 3 eV. A null is a run that didn't converge or finish, as VASP's may not where its spheres overlap far.", "values": [{"distance_Å": 1.0, "all_electrons_eV": 156.6, "VASP_eV": {"Co and Te at 400 eV": 26.34, "Co_pv and Te at 400 eV": 18.98, "Co_sv_GW and Te_sv_GW at 900 eV": 153.9}, "error_in_%": {"Co and Te at 400 eV": -83.2, "Co_pv and Te at 400 eV": -87.9, "Co_sv_GW and Te_sv_GW at 900 eV": -1.8}}, {"distance_Å": 1.1, "all_electrons_eV": 96.52, "VASP_eV": {"Co and Te at 400 eV": 21.59, "Co_pv and Te at 400 eV": 16.52, "Co_sv_GW and Te_sv_GW at 900 eV": 95.46}, "error_in_%": {"Co and Te at 400 eV": -77.6, "Co_pv and Te at 400 eV": -82.9, "Co_sv_GW and Te_sv_GW at 900 eV": -1.1}}, {"distance_Å": 1.2, "all_electrons_eV": 60.2, "VASP_eV": {"Co and Te at 400 eV": 19.32, "Co_pv and Te at 400 eV": 17.07, "Co_sv_GW and Te_sv_GW at 900 eV": 60.89}, "error_in_%": {"Co and Te at 400 eV": -67.9, "Co_pv and Te at 400 eV": -71.6, "Co_sv_GW and Te_sv_GW at 900 eV": 1.1}}, {"distance_Å": 1.3, "all_electrons_eV": 37.67, "VASP_eV": {"Co and Te at 400 eV": 16.9, "Co_pv and Te at 400 eV": 16.54, "Co_sv_GW and Te_sv_GW at 900 eV": 38.26}, "error_in_%": {"Co and Te at 400 eV": -55.1, "Co_pv and Te at 400 eV": -56.1, "Co_sv_GW and Te_sv_GW at 900 eV": 1.6}}, {"distance_Å": 1.4, "all_electrons_eV": 22.69, "VASP_eV": {"Co and Te at 400 eV": 13.15, "Co_pv and Te at 400 eV": 13.61, "Co_sv_GW and Te_sv_GW at 900 eV": 22.98}, "error_in_%": {"Co and Te at 400 eV": -42.0, "Co_pv and Te at 400 eV": -40.0, "Co_sv_GW and Te_sv_GW at 900 eV": 1.3}}, {"distance_Å": 1.5, "all_electrons_eV": 12.84, "VASP_eV": {"Co and Te at 400 eV": 8.804, "Co_pv and Te at 400 eV": 9.446, "Co_sv_GW and Te_sv_GW at 900 eV": 12.93}, "error_in_%": {"Co and Te at 400 eV": -31.4, "Co_pv and Te at 400 eV": -26.4, "Co_sv_GW and Te_sv_GW at 900 eV": 0.7}}, {"distance_Å": 1.6, "all_electrons_eV": 6.433, "VASP_eV": {"Co and Te at 400 eV": 4.854, "Co_pv and Te at 400 eV": 5.346, "Co_sv_GW and Te_sv_GW at 900 eV": 6.445}, "error_in_%": {"Co and Te at 400 eV": -24.5, "Co_pv and Te at 400 eV": -16.9, "Co_sv_GW and Te_sv_GW at 900 eV": 0.2}}, {"distance_Å": 1.8, "all_electrons_eV": -0.36, "VASP_eV": {"Co and Te at 400 eV": -0.564, "Co_pv and Te at 400 eV": -0.468, "Co_sv_GW and Te_sv_GW at 900 eV": -0.368}}, {"distance_Å": 2.0, "all_electrons_eV": -2.964, "VASP_eV": {"Co and Te at 400 eV": -3.003, "Co_pv and Te at 400 eV": -2.999, "Co_sv_GW and Te_sv_GW at 900 eV": -2.967}}, {"distance_Å": 2.2, "all_electrons_eV": -3.686, "VASP_eV": {"Co and Te at 400 eV": -3.688, "Co_pv and Te at 400 eV": -3.689, "Co_sv_GW and Te_sv_GW at 900 eV": -3.682}}]}, "notes_on_the_results": {"doubts": ["At 2, 2.2 Å a coupled-cluster amplitude is over 0.25, so one determinant describes the pair poorly, and MP2 and CCSD(T) are less sure there."]}, "run_times": ["a free atom's levels in PySCF, in r²SCAN and then Hartree–Fock, to choose its frozen core, 2 runs (1 atoms): 5 to 7 s each on 16 vCPUs (AMD EPYC).", "all-electron runs of a free atom in PySCF: a search of its configurations in r²SCAN, and then LDA, PBE0, ωB97M-V, Hartree–Fock, MP2 and CCSD(T), 2 runs (1 atoms): 67 to 205 s each on 16 vCPUs (AMD EPYC).", "all-electron runs of the pair at each distance in PySCF: a search of its configurations in r²SCAN, and then LDA, PBE0, ωB97M-V, Hartree–Fock, MP2 and CCSD(T) (2 atoms): 7,023 s on 32 vCPUs (AMD EPYC).", "a search of the pair's configurations, in all-electron Hartree–Fock in PySCF (2 atoms): 3,344 s on 16 vCPUs (Intel Xeon).", "all-electron runs of a free atom in PySCF, from each high-spin filling of its s and d orbitals: r²SCAN, LDA, PBE0, ωB97M-V, Hartree–Fock, MP2 and CCSD(T) (1 atoms): 135 s on 16 vCPUs (Intel Xeon).", "all-electron r²SCAN single points without spin in PySCF, of the pair and its atoms (2 atoms): 118 s on 16 vCPUs (AMD EPYC)."]}